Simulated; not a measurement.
{"formula": "Pb5Zr3Ti2O15", "space_group": "R3m", "property": "Raman spectrum", "method": {"name": "harmonic modes at Γ, from force constants, Born charges and Raman tensors by perturbation theory in r²SCAN, with Placzek's formula for a powder's areas at 532 nm and 300 K, off resonance", "program": "The DFT code, with our own scripts for the modes, their symmetries and their areas", "known_error": "In our tests on 40 insulators, half of 110 measured Raman lines were met within 1.4%, and nine in ten within 7%; none of those crystals had an imaginary mode at Γ."}, "notes": ["Strongest means of largest area. Widths aren't calculated, and a narrow line may stand taller.", "A mode whose frequency is imaginary or zero has no Raman strength.", "Only a few kinds of bond are examined in naming a mode's motion, so it may also stretch others.", "Polar modes are given at their transverse frequencies, with only the Raman area that is scattered within about 15 cm⁻¹ of those. Their longitudinal and oblique waves scatter at other frequencies, and are left out of the lines, the total and the shares.", "A negative frequency is an imaginary one.", "The vibrations are calculated without spin–orbit coupling, which can shift them with such heavy atoms.", "Stability away from Γ wasn't calculated.", "The remaining notes are on the crystal's structure and ground state.", "In a wide-gap oxide of Ti, V, Nb, Ta, Mo or W, the gap in r²SCAN is typically 0 to 15% below the measured edge of absorption, by our tests.", "With spin–orbit coupling a gap in r²SCAN is usually too narrow, so it needn't be nearer the real one than the gap without."], "caution": "Some of these results are doubtful; see the notes after them.", "values": {"lines_allowed_by_symmetry": 43, "strongest_line_cm-1": null, "strongest_line_percent_of_area": null, "strongest_line_efficiency_1e-9_per_cm_per_sr": null, "total_efficiency_1e-9_per_cm_per_sr": null, "lines": [{"frequency_cm-1": -33, "symmetry": "E", "area_percent_of_strongest": null, "kinetic_energy_and_motion": "Pb 80%"}, {"frequency_cm-1": 30, "symmetry": "E", "area_percent_of_strongest": null, "kinetic_energy_and_motion": "Pb 91%"}, {"frequency_cm-1": 42, "symmetry": "E", "area_percent_of_strongest": null, "kinetic_energy_and_motion": "Pb 92%"}, {"frequency_cm-1": 49, "symmetry": "E", "area_percent_of_strongest": null, "kinetic_energy_and_motion": "Pb 93%"}, {"frequency_cm-1": 73, "symmetry": "E", "area_percent_of_strongest": null, "kinetic_energy_and_motion": "O 46%, Pb 43%"}, {"frequency_cm-1": 82, "symmetry": "A1", "area_percent_of_strongest": null, "kinetic_energy_and_motion": "Pb 95%"}, {"frequency_cm-1": 85, "symmetry": "A1", "area_percent_of_strongest": null, "kinetic_energy_and_motion": "Pb 94%"}, {"frequency_cm-1": 88, "symmetry": "A1", "area_percent_of_strongest": null, "kinetic_energy_and_motion": "Pb 94%"}, {"frequency_cm-1": 95, "symmetry": "A1", "area_percent_of_strongest": null, "kinetic_energy_and_motion": "Pb 96%"}, {"frequency_cm-1": 135, "symmetry": "E", "area_percent_of_strongest": null, "kinetic_energy_and_motion": "O 65%, Zr 22%"}, {"frequency_cm-1": 137, "symmetry": "E", "area_percent_of_strongest": null, "kinetic_energy_and_motion": "O 67%, Zr 22%"}, {"frequency_cm-1": 139, "symmetry": "A1", "area_percent_of_strongest": null, "kinetic_energy_and_motion": "Zr 38%, Pb 36%, O 20%"}, {"frequency_cm-1": 148, "symmetry": "E", "area_percent_of_strongest": null, "kinetic_energy_and_motion": "O 88%"}, {"frequency_cm-1": 165, "symmetry": "E", "area_percent_of_strongest": null, "kinetic_energy_and_motion": "O 90%"}, {"frequency_cm-1": 191, "symmetry": "A1", "area_percent_of_strongest": null, "kinetic_energy_and_motion": "Zr 68%, O 18%"}, {"frequency_cm-1": 205, "symmetry": "E", "area_percent_of_strongest": null, "kinetic_energy_and_motion": "O 48%, Zr 38%"}, {"frequency_cm-1": 205, "symmetry": "A1", "area_percent_of_strongest": null, "kinetic_energy_and_motion": "Zr 36%, Ti 31%, O 29%"}, {"frequency_cm-1": 228, "symmetry": "E", "area_percent_of_strongest": null, "kinetic_energy_and_motion": "Zr 51%, O 42%"}, {"frequency_cm-1": 240, "symmetry": "E", "area_percent_of_strongest": null, "kinetic_energy_and_motion": "Zr 42%, Ti 29%, O 27%"}, {"frequency_cm-1": 265, "symmetry": "E", "area_percent_of_strongest": null, "kinetic_energy_and_motion": "Zr 60%, O 21%, Ti 17%"}, {"frequency_cm-1": 268, "symmetry": "A1", "area_percent_of_strongest": null, "kinetic_energy_and_motion": "O 50%, Zr 40%"}, {"frequency_cm-1": 280, "symmetry": "E", "area_percent_of_strongest": null, "kinetic_energy_and_motion": "O 79%, Ti 18%"}, {"frequency_cm-1": 291, "symmetry": "E", "area_percent_of_strongest": null, "kinetic_energy_and_motion": "O 65%, Ti 33%"}, {"frequency_cm-1": 296, "symmetry": "A1", "area_percent_of_strongest": null, "kinetic_energy_and_motion": "Zr 53%, Ti 27%, O 17%"}, {"frequency_cm-1": 312, "symmetry": "E", "area_percent_of_strongest": null, "kinetic_energy_and_motion": "O 93%"}, {"frequency_cm-1": 315, "symmetry": "A1", "area_percent_of_strongest": null, "kinetic_energy_and_motion": "Ti 60%, O 23%"}, {"frequency_cm-1": 318, "symmetry": "E", "area_percent_of_strongest": null, "kinetic_energy_and_motion": "O 90%"}, {"frequency_cm-1": 335, "symmetry": "E", "area_percent_of_strongest": null, "kinetic_energy_and_motion": "O 96%"}, {"frequency_cm-1": 360, "symmetry": "E", "area_percent_of_strongest": null, "kinetic_energy_and_motion": "O 95%"}, {"frequency_cm-1": 404, "symmetry": "A1", "area_percent_of_strongest": null, "kinetic_energy_and_motion": "O 86%"}, {"frequency_cm-1": 411, "symmetry": "A1", "area_percent_of_strongest": null, "kinetic_energy_and_motion": "O 93%"}, {"frequency_cm-1": 453, "symmetry": "A1", "area_percent_of_strongest": null, "kinetic_energy_and_motion": "O 85%"}, {"frequency_cm-1": 466, "symmetry": "A1", "area_percent_of_strongest": null, "kinetic_energy_and_motion": "O 81%"}, {"frequency_cm-1": 477, "symmetry": "E", "area_percent_of_strongest": null, "kinetic_energy_and_motion": "O 90%; stretches Ti–O"}, {"frequency_cm-1": 514, "symmetry": "E", "area_percent_of_strongest": null, "kinetic_energy_and_motion": "O 90%; stretches Ti–O"}, {"frequency_cm-1": 524, "symmetry": "E", "area_percent_of_strongest": null, "kinetic_energy_and_motion": "O 80%, Ti 19%; stretches Ti–O"}, {"frequency_cm-1": 552, "symmetry": "E", "area_percent_of_strongest": null, "kinetic_energy_and_motion": "O 91%"}, {"frequency_cm-1": 555, "symmetry": "A1", "area_percent_of_strongest": null, "kinetic_energy_and_motion": "O 97%; stretches Ti–O"}, {"frequency_cm-1": 579, "symmetry": "E", "area_percent_of_strongest": null, "kinetic_energy_and_motion": "O 93%"}, {"frequency_cm-1": 720, "symmetry": "A1", "area_percent_of_strongest": null, "kinetic_energy_and_motion": "O 94%; stretches Ti–O"}, {"frequency_cm-1": 736, "symmetry": "A1", "area_percent_of_strongest": null, "kinetic_energy_and_motion": "O 93%; stretches Ti–O"}, {"frequency_cm-1": 785, "symmetry": "A1", "area_percent_of_strongest": null, "kinetic_energy_and_motion": "O 97%; stretches Ti–O"}, {"frequency_cm-1": 820, "symmetry": "A1", "area_percent_of_strongest": null, "kinetic_energy_and_motion": "O 98%"}], "optical_modes_by_where_symmetry_allows_them": {"Raman and infrared": "19A1 + 24E", "neither Raman nor infrared": "5A2"}, "mean_electronic_permittivity": 5.93}, "structure": {"cell": {"a": 5.77, "c": 35.955}, "sites": [["Pb", "3a", 0, 0, 0], ["Pb", "3a", 0, 0, 0.1932], ["Pb", "3a", 0, 0, 0.3977], ["Pb", "3a", 0, 0, 0.5971], ["Pb", "3a", 0, 0, 0.7919], ["Zr", "3a", 0, 0, 0.2868], ["Zr", "3a", 0, 0, 0.6895], ["Zr", "3a", 0, 0, 0.8849], ["Ti", "3a", 0, 0, 0.0899], ["Ti", "3a", 0, 0, 0.487], ["O", "9b", 0.1657, 0.8343, 0.511], ["O", "9b", 0.1689, 0.8311, 0.1141], ["O", "9b", 0.1742, 0.8258, 0.9124], ["O", "9b", 0.1749, 0.8251, 0.315], ["O", "9b", 0.177, 0.823, 0.7174]], "relaxed_in": "r²SCAN", "starting_structure": "a calculated one from the Materials Project"}, "ground_state": {"method": "r²SCAN", "program": "dft", "energy_above_hull_meV_per_atom": 38, "magnetic_order": "none"}, "notes_on_the_results": {"notes": ["Its lines under 50 cm⁻¹ aren't counted among the strongest, in the shares or in the efficiencies. They lie close to the laser's own line, and their areas go nearly as the inverse square of an unsure frequency. As calculated, and in percent of the strongest line above 50 cm⁻¹, those areas are 52 at 30, under 1 at 42 and 2 at 49 cm⁻¹.", "By the unsettled areas, the line of largest area above 50 cm⁻¹, at 280 cm⁻¹ and of symmetry E, has an efficiency of 311 × 10⁻⁹ per cm and steradian, and 13% of the area of all the transverse lines above 50 cm⁻¹. Together, they have 2441 × 10⁻⁹ per cm and steradian.", "The line at 73 cm⁻¹ is 87% as strong as the strongest, so a small error could make them change places.", "No strongest line or area counts as a value, since the structure is unstable as calculated.", "For the three strongest lines above 50 cm⁻¹ by the unsettled areas, the sites with at least 15% of the kinetic energy are: O4 (24%), O3 (19%), Ti1 (18%) and O1 (16%) in the E line at 280 cm⁻¹; Pb1 (27%) and O1 (18%) in the E line at 73 cm⁻¹; O2 (32%), O5 (24%) and O4 (15%) in the A1 line at 555 cm⁻¹. An element's sites are numbered in the structure's order.", "An imaginary frequency means that in r²SCAN the crystal would distort along that vibration. Moving the atoms along the vibration at 33i cm⁻¹ would lower the space group to Cm, or further, depending on how its components are combined.", "The remaining notes are on the crystal's structure and ground state.", "Another structure of this formula, one from the Materials Project in space group Cm, lies 7 meV per atom below the crystal."]}, "run_times": {"this_property": ["r²SCAN DFPT Γ-point phonons, permittivity and Born charges with their ground state (25 atoms, 32 k-points, further k-points of its own for the field's response): 1.7 min on 16 vCPUs (AMD EPYC).", "r²SCAN DFPT Γ-point phonons with their ground state (25 atoms, 100 k-points): 91 s on 16 vCPUs (AMD EPYC).", "r²SCAN DFPT Raman tensors and χ⁽²⁾ with their ground state (25 atoms, 3×3×3 k-mesh, 4×4×4 k-mesh for the density and further k-points of its own for the field's response): 4.5 min on 16 vCPUs (Intel Xeon).", "Together these used 2.1 vCPU-hours."]}}